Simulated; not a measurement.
{"formula": "AgHI2", "space_group": "Pccm", "property": "refractive index and optical absorption", "method": {"name": "r²SCAN with spin–orbit coupling, by independent particles, with the shift that would give HSE06's gap without the coupling, and without excitons, local fields or phonons", "program": "dft", "known_error": "In our tests it missed 15 measured gaps of compounds of Tl, Pb or Bi by 0.4 eV on average, mostly too low, and eight refractive indices were 4% too high."}, "notes": ["Each transition is smeared by 0.1 eV, which limits how well an onset is placed.", "Local fields would lower the index and the absorption most for light polarised perpendicular to its layers. In our tests on four layered semiconductors, that index less the one within the layers was 0.2 to 0.6 too high, so a large birefringence may be half the real one, and a small one many times too small or of the wrong sign.", "The onsets share the error of HSE06's gap. In our tests on 80 compounds of Cu or Ag, HSE06 missed the measured gap by 0.35 eV on average, and was usually too narrow.", "The remaining notes are on the crystal's structure and ground state.", "r²SCAN+rVV10 puts Cu's and Ag's filled d levels too high, so such a compound's gap is typically 1 to 2 eV too narrow, and can close.", "With spin–orbit coupling a gap in r²SCAN+rVV10 is usually too narrow, so it needn't be nearer the real one than the gap without."], "structure": {"cell": {"a": 5.991, "b": 6.029, "c": 6.625}, "sites": [["Ag", "2e", 0, 0, 0.25], ["H", "2d", 0.5, 0, 0], ["I", "4q", 0.2948, 0.2463, 0]], "relaxed_in": "r²SCAN+rVV10", "starting_structure": "a calculated one from the Alexandria database"}, "values": {"refractive_index_at_long_wavelengths": 2.15, "electronic_permittivity": 4.61, "refractive_index_at_589_nm": 2.24, "refractive_index_at_589_nm_by_polarisation": {"along a": 2.33, "along b": 2.32, "along c": 2.07}, "birefringence_at_long_wavelengths": 0.22, "birefringence_at_589_nm": 0.257, "abbe_number": 16, "onset_of_direct_absorption_at_1_per_μm_eV": 3.56, "onset_above_band_gap_eV": 0.19, "onset_of_direct_absorption_at_10_per_μm_eV": 4.25, "direct_absorption_at_589_nm_per_μm": 0, "efficiency_of_an_ideal_solar_cell_0.5_μm_thick_by_direct_absorption_percent": 1.3}, "ground_state": {"method": "r²SCAN+rVV10", "program": "dft", "energy_above_hull_meV_per_atom": 42, "magnetic_order": "none"}, "notes_on_the_results": {"notes": ["Every transition is moved up by 0.58 eV, which without the coupling would make the least direct gap 3.62 eV, as in HSE06. The coupling narrows r²SCAN's least direct gap by 0.25 eV, to 2.79 eV, which the shift makes 3.37 eV. It narrows r²SCAN's band gap by 0.25 eV, and the same change turns the 3.62 eV in HSE06 into 3.37 eV.", "Some polarisation reaches 1 per μm at 3.44 eV, and at 3.77 eV all of them do, a spread of 0.34 eV. By axis, it is first reached at 3.77 eV along a, 3.44 eV along b and 3.44 eV along c.", "Up to 10 eV, the mean ε₂, smoothed by 0.1 eV, has peaks of 7.7 at 5.4 eV and 6.4 at 7.9 eV.", "Without the coupling, by the same functional and shift, absorption would reach 1 per μm at 3.70 eV, which is 0.08 eV above its band gap of 3.62 eV; the spread between polarisations would be 0.45 eV; the index at 589 nm would be 2.23; the Abbe number would be 16.9; a film's efficiency would be 0.6%."]}, "run_times": {"this_property": ["r²SCAN single point, 2 runs (8 atoms): 8 s (36 k-points) and 17 s (144 k-points) on 4 vCPUs (Intel Xeon).", "r²SCAN single point with band energies, 2 runs (8 atoms, 36 k-points): 6 s (bands at 4 k-points) and 21 s (bands at 72 k-points) on 4 vCPUs (Intel Xeon).", "HSE06 single point with band energies (8 atoms, 54 k-points, bands at 7 k-points): 28 s on 16 vCPUs (Intel Xeon).", "r²SCAN+SOC single point with band energies (8 atoms, 36 k-points, with a search for the band edges over many further k-points): 10 s on 16 vCPUs (Intel Xeon).", "r²SCAN+SOC single point with independent-particle optics (8 atoms, 54 k-points, 3,456-point k-mesh for the optics, 194 bands): 14 min on 16 vCPUs (Intel Xeon).", "r²SCAN single point with independent-particle optics (8 atoms, 54 k-points, 3,456-point k-mesh for the optics, 97 bands): 86 s on 16 vCPUs (Intel Xeon).", "r²SCAN single point with independent-particle optics (8 atoms, 96 k-points, 48-point k-mesh for the optics, 97 bands, k·p interpolation between the k-points): 68 s on 4 vCPUs (Intel Xeon).", "Together these used 4.4 vCPU-hours."]}}